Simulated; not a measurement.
{"material": "amorphous Y₉₀Hf₁₀ oxide", "family": "amorphous high-κ oxides", "design": {"base": "Y", "second": "Hf", "second_percent": 10, "third": null, "third_percent": 0, "fourth": null, "fourth_percent": 0, "nitrogen": 0}, "nominal_atomic_percent": {"Hf": 3.92, "O": 60.78, "Y": 35.29}, "method": "One cell of this glass, which learned potentials quenched from the melt and DFT then relaxed. One cell's values scatter about the glass's. Springs kept the hot anions from pairing. So fast a quench leaves more disorder than a real glass has, and the composition may really crystallise or unmix. VASP then calculated the cells in r²SCAN+rVV10 at one k-point, without spin. A cell counts as relaxed if no force is over 0.15 eV/Å. A learned potential proposes how the ions follow a strain or a field, and directions in which it slides are pinned. That can leave one cell's modulus a fifth too high. The moduli are Voigt's averages, an upper bound. Neighbours are counted within 1.32 times the cation's usual distance to its three nearest anions, and their means are over the cations. The mean bond length averages each kind of bond's median. The formation energy is from the elements' crystals and molecules, whose runs had their own cutoff and k-meshes, with no correction. The electrons' responses are plain r²SCAN's. The spectrum is of independent electrons on a finer mesh, with the empty bands raised by HSE06's shift. Tauc's line is fitted where α is 30,000 to 200,000 per cm, and no gap is given where it ends well below the cells' lowest transitions. The index is at 633 nm, from ε∞ in a finite field, with that spectrum's dispersion.", "check_against_measurements": {"summary": "Against measurements on dense films and bulk glasses of oxides and oxynitrides, this method's mean error, and its root-mean-square error in a change, were: density 1% low and 5% (45 cases); Young's modulus 18% low and 21% (29 cases); index 1% high and 3% (34 cases); dielectric constant κ 3% low and 37% (76 cases); Tauc gap 13% low and 23% (31 cases, and 1 with no value). Over amorphous materials of all sorts, they were 1% high and 2% for 50 bond lengths, and 1% high and 13% for 53 coordination numbers. No formation energy or thermal conductivity was compared.", "properties": {"density": {"bar": "met", "least_change_taken_as_resolved": "12%"}, "Young's modulus": {"bar": "missed, with an error in a change of 21% (23% among films), against a bar of 11% and 64% for predicting no change", "least_change_taken_as_resolved": "26%"}, "refractive index": {"bar": "missed, with an error in a change of 4.1% among films, against a bar of 3.5% and 19% for predicting no change", "least_change_taken_as_resolved": "7%"}, "dielectric constant κ": {"bar": "missed, with an error in a change of 37% (45% among films), against a bar of 15% and 90% for predicting no change", "least_change_taken_as_resolved": "57%"}, "Tauc gap": {"bar": "missed, with an error in a change of 23%, against a bar of 9% and 39% for predicting no change", "least_change_taken_as_resolved": "26%"}, "mean bond length": {"bar": "missed, with an error in a change of 2.7% among films, against a bar of 2% and 22% for predicting no change", "least_change_taken_as_resolved": "4%"}, "mean coordination number": {"bar": "missed, with an error in a change of 13% (15% among films), against a bar of 10% and 69% for predicting no change", "least_change_taken_as_resolved": "17%"}}}, "atoms_in_the_cell": {"Hf": 4, "O": 62, "Y": 36}, "density_g_per_cm3": 5.668, "youngs_modulus_gpa": 113.44, "mean_coordination": 6.15, "mean_bond_length_angstrom": 2.268, "formation_energy_ev_per_atom": -3.835, "static_dielectric_constant": 19.827, "refractive_index": 2.014, "tauc_gap_ev": 5.357, "bulk_modulus_gpa": 94.151, "shear_modulus_gpa": 43.658, "electronic_dielectric_constant": 3.94, "hse06_gap_between_levels_at_gamma_ev": 5.182, "failures": [], "structure_from_the_learned_potential": {"cubic_cell_side_angstrom": 11.279, "positions_angstrom": {"Hf": [[7.027, 2.479, 3.605], [2.289, 0.584, 8.039], [1.729, 7.563, 6.06], [1.714, 2.375, 1.335]], "O": [[6.484, 10.365, 6.801], [9.136, 9.522, 3.636], [2.766, 5.817, 5.927], [9.026, 1.08, 6.389], [8.547, 3.148, 1.94], [0.462, 6.765, 4.6], [6.112, 1.414, 4.97], [1.22, 10.189, 8.023], [4.303, 6.462, 3.139], [3.03, 8.007, 7.68], [1.699, 6.347, 1.468], [0.321, 0.84, 0.906], [0.644, 9.41, 2.225], [5.55, 8.394, 8.661], [7.085, 10.965, 10.139], [4.292, 0.071, 0.339], [5.839, 7.239, 6.136], [9.016, 9.542, 6.366], [8.923, 5.276, 10.248], [0.665, 3.327, 10.983], [7.457, 7.247, 3.665], [2.654, 3.628, 2.995], [8.628, 8.005, 9.184], [3.458, 9.452, 2.408], [6.507, 5.769, 8.805], [5.934, 8.392, 0.64], [9.061, 2.391, 10.415], [6.037, 4.237, 3.391], [0.377, 6.541, 10.284], [2.986, 0.329, 6.015], [10.2, 5.716, 2.113], [6.171, 9.983, 3.526], [3.013, 8.775, 10.788], [0.282, 3.464, 5.1], [3.2, 3.12, 5.67], [2.532, 0.817, 2.641], [8.532, 1.032, 3.467], [8.912, 7.937, 0.657], [8.828, 6.756, 6.533], [0.52, 1.579, 7.59], [2.885, 5.321, 8.774], [0.495, 9.257, 5.413], [3.279, 3.084, 0.283], [0.179, 3.297, 2.252], [8.467, 3.853, 4.607], [0.138, 9.359, 10.803], [9.775, 11.217, 8.902], [0.104, 0.636, 4.233], [4.157, 11.097, 8.635], [8.688, 10.754, 1.049], [3.298, 8.764, 5.158], [6.02, 1.727, 2.071], [3.278, 2.44, 8.258], [11.263, 4.32, 8.064], [6.287, 2.091, 8.357], [6.077, 2.851, 10.932], [6.925, 5.393, 0.906], [1.982, 0.775, 10.097], [4.159, 5.736, 0.076], [0.339, 7.365, 7.48], [5.379, 4.39, 6.403], [8.515, 4.147, 7.544]], "Y": [[1.985, 4.108, 7.284], [1.917, 10.031, 3.95], [4.119, 4.738, 4.521], [4.671, 0.026, 2.457], [11.123, 7.533, 0.933], [7.247, 6.866, 10.636], [7.621, 1.375, 0.502], [9.919, 7.982, 5.031], [1.969, 10.436, 0.541], [5.253, 8.019, 4.197], [2.138, 5.086, 10.734], [7.634, 8.938, 2.102], [1.91, 1.957, 4.545], [8.032, 5.419, 2.684], [9.252, 9.691, 10.416], [7.358, 5.219, 6.084], [3.722, 7.468, 1.263], [10.064, 2.569, 3.679], [5.134, 4.16, 1.182], [4.35, 1.743, 10.101], [7.764, 10.87, 4.976], [1.421, 8.3, 9.211], [10.143, 3.01, 6.781], [10.354, 10.912, 2.474], [4.593, 6.343, 7.892], [5.143, 9.73, 10.322], [9.981, 4.086, 0.44], [10.76, 10.828, 6.77], [11.115, 1.436, 9.958], [4.354, 9.644, 7.007], [4.904, 2.207, 6.682], [7.373, 3.842, 9.376], [0.922, 5.216, 3.204], [10.053, 6.093, 8.492], [7.677, 0.467, 8.161], [7.436, 8.305, 7.41]]}}, "structure_relaxed_by_dft": {"cubic_cell_side_angstrom": 11.286, "positions_angstrom": {"Hf": [[7.031, 2.482, 3.592], [2.303, 0.546, 8.014], [1.742, 7.568, 6.074], [1.719, 2.398, 1.35]], "O": [[6.52, 10.388, 6.848], [9.162, 9.52, 3.632], [2.761, 5.811, 5.909], [9.032, 1.083, 6.401], [8.534, 3.17, 1.97], [0.491, 6.797, 4.582], [6.105, 1.424, 4.965], [1.191, 10.183, 8.054], [4.268, 6.437, 3.102], [3.032, 8.004, 7.707], [1.692, 6.334, 1.44], [0.33, 0.856, 0.9], [0.669, 9.428, 2.229], [5.58, 8.36, 8.715], [7.076, 10.976, 10.156], [4.276, 0.063, 0.342], [5.748, 7.395, 6.133], [9.029, 9.536, 6.366], [8.936, 5.301, 10.285], [0.666, 3.342, 11.03], [7.377, 7.272, 3.608], [2.661, 3.615, 2.962], [8.659, 8.027, 9.185], [3.538, 9.409, 2.489], [6.603, 5.787, 8.68], [5.937, 8.395, 0.642], [9.07, 2.406, 10.446], [6.024, 4.231, 3.342], [0.372, 6.553, 10.291], [2.9, 0.293, 5.969], [10.197, 5.723, 2.151], [6.195, 10.018, 3.531], [2.998, 8.791, 10.804], [0.298, 3.481, 5.139], [3.22, 3.106, 5.639], [2.525, 0.794, 2.626], [8.544, 1.039, 3.47], [8.914, 7.951, 0.652], [8.841, 6.746, 6.523], [0.528, 1.559, 7.601], [2.912, 5.289, 8.75], [0.509, 9.26, 5.447], [3.276, 3.086, 0.259], [0.178, 3.281, 2.295], [8.425, 3.852, 4.641], [0.129, 9.38, 10.822], [9.78, 11.251, 8.923], [0.083, 0.647, 4.249], [4.159, 11.068, 8.614], [8.693, 10.774, 1.06], [3.281, 8.75, 5.178], [6.022, 1.714, 2.062], [3.277, 2.406, 8.227], [0.022, 4.28, 8.142], [6.295, 2.126, 8.364], [6.071, 2.851, 10.939], [6.922, 5.392, 0.858], [2.001, 0.763, 10.085], [4.156, 5.75, 0.019], [0.342, 7.338, 7.488], [5.365, 4.421, 6.395], [8.575, 4.113, 7.614]], "Y": [[1.995, 4.099, 7.258], [1.931, 10.039, 3.981], [4.126, 4.739, 4.502], [4.678, 0.027, 2.468], [11.128, 7.547, 0.941], [7.251, 6.9, 10.616], [7.618, 1.372, 0.503], [9.95, 7.987, 5.037], [1.962, 10.473, 0.537], [5.202, 8.062, 4.122], [2.122, 5.086, 10.704], [7.639, 8.957, 2.101], [1.898, 1.951, 4.535], [7.986, 5.433, 2.68], [9.254, 9.718, 10.428], [7.39, 5.175, 6.197], [3.707, 7.465, 1.234], [10.054, 2.596, 3.723], [5.115, 4.174, 1.166], [4.342, 1.735, 10.094], [7.771, 10.881, 4.986], [1.407, 8.314, 9.226], [10.187, 2.983, 6.827], [10.364, 10.935, 2.477], [4.603, 6.341, 7.879], [5.132, 9.731, 10.334], [9.982, 4.097, 0.47], [10.763, 10.832, 6.787], [11.151, 1.457, 9.964], [4.408, 9.581, 7.001], [4.925, 2.227, 6.677], [7.397, 3.856, 9.44], [0.934, 5.239, 3.201], [10.074, 6.078, 8.513], [7.681, 0.49, 8.183], [7.455, 8.296, 7.409]]}}, "run_times": ["melt and quench on the learned potential PET-MAD-S 1.6 (with VASP's single points, to correct its pressure), 6 runs (102 atoms): 4,256 to 16,607 s each on 4 vCPUs (AMD EPYC, Intel Xeon).", "r²SCAN+rVV10 relaxation in VASP, 6 runs (102 atoms): 370 to 837 s each on 16 vCPUs (AMD EPYC, Intel Xeon).", "r²SCAN response to a field in VASP, 4 runs (102 atoms): 1,339 to 5,461 s each on 16 vCPUs (AMD EPYC, Intel Xeon).", "r²SCAN+rVV10 force constants in VASP, 4 runs (102 atoms): 594 to 1,778 s each on 16 vCPUs (AMD EPYC, Intel Xeon).", "r²SCAN+rVV10 elastic constants in VASP, 6 runs (102 atoms): 1,023 to 2,069 s each on 16 vCPUs (AMD EPYC, Intel Xeon).", "HSE06 levels in VASP, 4 runs (102 atoms): 401 to 761 s each on 16 vCPUs (AMD EPYC).", "r²SCAN optical spectrum in VASP, 4 runs (102 atoms): 797 to 1,110 s each on 16 vCPUs (AMD EPYC, Intel Xeon)."]}